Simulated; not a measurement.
{"material": "amorphous Pb₃₆Zr₃₄Al₃₀ oxide", "family": "optical oxide films and glasses", "design": {"base": "Zr", "second": "Al", "second_percent": 30, "third": "Pb", "third_percent": 36, "fourth": null, "fourth_percent": 0}, "nominal_atomic_percent": {"Al": 12.05, "O": 59.84, "Pb": 14.46, "Zr": 13.65}, "method": "One cell of this glass, which learned potentials quenched from the melt and DFT then relaxed. One cell's values scatter about the glass's. Springs kept the hot anions from pairing. So fast a quench leaves more disorder than a real glass has, and the composition may really crystallise or unmix. VASP then calculated the cells in r²SCAN+rVV10 at one k-point, without spin. A cell counts as relaxed if no force is over 0.15 eV/Å. A learned potential proposes how the ions follow a strain or a field, and directions in which it slides are pinned. That can leave one cell's modulus a fifth too high. The moduli are Voigt's averages, an upper bound. Neighbours are counted within 1.32 times the cation's usual distance to its three nearest anions, and their means are over the cations. The mean bond length averages each kind of bond's median. The formation energy is from the elements' crystals and molecules, whose runs had their own cutoff and k-meshes, with no correction. The electrons' responses are plain r²SCAN's. The spectrum is of independent electrons on a finer mesh, with the empty bands raised by HSE06's shift. Tauc's line is fitted where α is 30,000 to 200,000 per cm, and no gap is given where it ends well below the cells' lowest transitions. The index is at 633 nm, from ε∞ in a finite field, with that spectrum's dispersion.", "check_against_measurements": {"summary": "Against measurements on dense films and bulk glasses of oxides and oxynitrides, this method's mean error, and its root-mean-square error in a change, were: density 1% low and 5% (45 cases); Young's modulus 18% low and 21% (29 cases); index 1% high and 3% (34 cases); dielectric constant κ 3% low and 37% (76 cases); Tauc gap 13% low and 23% (31 cases, and 1 with no value). Over amorphous materials of all sorts, they were 1% high and 2% for 50 bond lengths, and 1% high and 13% for 53 coordination numbers. No formation energy or thermal conductivity was compared.", "properties": {"density": {"bar": "met", "least_change_taken_as_resolved": "12%"}, "Young's modulus": {"bar": "missed, with an error in a change of 21% (23% among films), against a bar of 11% and 64% for predicting no change", "least_change_taken_as_resolved": "26%"}, "refractive index": {"bar": "missed, with an error in a change of 4.1% among films, against a bar of 3.5% and 19% for predicting no change", "least_change_taken_as_resolved": "7%"}, "dielectric constant κ": {"bar": "missed, with an error in a change of 37% (45% among films), against a bar of 15% and 90% for predicting no change", "least_change_taken_as_resolved": "57%"}, "Tauc gap": {"bar": "missed, with an error in a change of 23%, against a bar of 9% and 39% for predicting no change", "least_change_taken_as_resolved": "26%"}, "mean bond length": {"bar": "missed, with an error in a change of 2.7% among films, against a bar of 2% and 22% for predicting no change", "least_change_taken_as_resolved": "4%"}, "mean coordination number": {"bar": "missed, with an error in a change of 13% (15% among films), against a bar of 10% and 69% for predicting no change", "least_change_taken_as_resolved": "17%"}}}, "known_limit": "In the comparison with measurements, five of nine films with much La or Zr had a calculated κ of 1.6 to 1.8 times the measured one, though two of LaLuO₃ had a third too little. So a rise in κ that comes from adding either may not be real.", "atoms_in_the_cell": {"Al": 12, "O": 60, "Pb": 14, "Zr": 14}, "density_g_per_cm3": 6.25, "youngs_modulus_gpa": 78.779, "mean_coordination": 5.2, "mean_bond_length_angstrom": 2.164, "formation_energy_ev_per_atom": -2.832, "static_dielectric_constant": 18.309, "refractive_index": 2.183, "bulk_modulus_gpa": 67.086, "shear_modulus_gpa": 30.2, "electronic_dielectric_constant": 4.514, "hse06_gap_between_levels_at_gamma_ev": 3.5, "failures": [], "structure_from_the_learned_potential": {"cubic_cell_side_angstrom": 11.402, "positions_angstrom": {"Al": [[6.791, 7.667, 7.126], [3.173, 2.327, 10.136], [10.302, 2.048, 1.395], [11.287, 5.094, 7.157], [6.792, 5.134, 7.624], [8.872, 8.375, 9.637], [2.043, 4.222, 5.013], [8.466, 6.344, 4.844], [4.004, 0.206, 3.684], [5.885, 10.387, 5.746], [0.987, 1.834, 3.623], [11.352, 7.833, 8.55]], "O": [[0.062, 3.286, 0.839], [2.499, 5.724, 2.024], [7.507, 5.247, 9.233], [0.973, 4.904, 8.499], [2.263, 3.063, 6.314], [7.031, 1.113, 1.668], [2.962, 4.089, 10.393], [0.021, 9.286, 5.882], [3.726, 9.68, 8.262], [6.652, 3.553, 3.23], [7.479, 8.288, 8.568], [2.473, 1.022, 3.587], [10.129, 9.176, 8.441], [6.23, 8.66, 5.861], [3.828, 1.834, 0.289], [1.45, 2.077, 9.741], [0.963, 5.65, 0.012], [3.666, 4.669, 4.536], [9.141, 10.289, 2.096], [9.523, 7.7, 4.689], [10.166, 7.046, 9.809], [1.703, 7.815, 7.941], [5.257, 5.959, 0.17], [9.371, 4.917, 4.319], [0.899, 5.397, 5.703], [5.079, 1.604, 3.894], [9.095, 9.741, 10.752], [7.298, 6.296, 3.481], [7.884, 7.267, 10.949], [11.382, 1.613, 5.064], [11.397, 1.085, 2.376], [7.625, 6.212, 6.397], [2.172, 7.927, 4.749], [8.313, 2.059, 5.292], [0.393, 6.748, 3.165], [3.529, 10.386, 10.83], [4.07, 10.812, 2.106], [7.749, 4.311, 0.545], [6.567, 0.136, 10.461], [4.2, 1.448, 8.98], [6.942, 11.148, 4.578], [10.211, 3.735, 6.847], [5.265, 8.752, 10.343], [1.033, 3.635, 3.568], [4.264, 10.556, 5.047], [0.832, 8.78, 10.043], [9.302, 2.776, 2.736], [5.643, 6.507, 7.905], [10.739, 6.765, 7.15], [9.877, 5.571, 1.354], [2.947, 7.925, 0.478], [3.584, 6.729, 9.641], [1.171, 9.322, 2.161], [5.914, 11.163, 7.362], [4.349, 8.026, 2.676], [9.48, 1.102, 0.167], [6.645, 9.514, 1.259], [10.089, 3.957, 9.824], [6.302, 3.577, 7.214], [10.236, 0.748, 7.947]], "Pb": [[11.195, 8.061, 0.442], [4.743, 2.173, 6.651], [8.813, 2.499, 8.294], [4.395, 3.505, 2.787], [10.926, 10.451, 3.374], [2.298, 0.263, 0.91], [8.247, 8.13, 2.007], [5.124, 6.82, 4.427], [1.134, 1.363, 7.142], [6.1, 2.289, 11.305], [10.86, 11.125, 9.935], [2.386, 9.683, 6.284], [2.928, 5.868, 7.647], [9.485, 10.251, 6.618]], "Zr": [[8.933, 5.394, 10.718], [3.278, 5.819, 0.09], [8.174, 4.57, 2.466], [0.684, 3.911, 10.253], [2.268, 7.745, 2.729], [8.012, 11.047, 0.569], [0.433, 5.069, 1.956], [2.866, 8.647, 9.758], [6.047, 6.95, 9.992], [9.894, 3.029, 4.935], [7.114, 1.465, 3.66], [0.052, 7.396, 5.225], [4.69, 9.254, 0.991], [5.063, 10.971, 9.167]]}}, "structure_relaxed_by_dft": {"cubic_cell_side_angstrom": 11.321, "positions_angstrom": {"Al": [[6.77, 7.613, 7.08], [3.15, 2.292, 10.041], [10.208, 2.023, 1.385], [11.174, 5.06, 7.125], [6.758, 5.085, 7.562], [8.796, 8.316, 9.625], [2.006, 4.174, 4.993], [8.437, 6.317, 4.809], [3.996, 0.188, 3.628], [5.884, 10.295, 5.647], [0.977, 1.8, 3.602], [11.254, 7.798, 8.487]], "O": [[0.034, 3.278, 0.854], [2.484, 5.674, 2.054], [7.416, 5.216, 9.192], [0.952, 4.89, 8.454], [2.169, 3.028, 6.307], [6.918, 1.2, 1.56], [2.931, 4.046, 10.307], [0.018, 9.25, 5.93], [3.778, 9.519, 8.127], [6.615, 3.54, 3.297], [7.404, 8.238, 8.546], [2.474, 1.017, 3.598], [10.007, 9.13, 8.424], [6.245, 8.578, 5.78], [3.825, 1.819, 0.268], [1.416, 2.033, 9.678], [0.958, 5.617, 0.033], [3.648, 4.553, 4.54], [8.966, 10.468, 2.219], [9.475, 7.685, 4.636], [10.096, 6.984, 9.756], [1.685, 7.743, 7.864], [5.232, 5.91, 0.213], [9.328, 4.884, 4.279], [0.881, 5.368, 5.676], [5.086, 1.562, 3.858], [9.098, 9.62, 10.813], [7.264, 6.298, 3.444], [7.815, 7.211, 10.909], [11.266, 1.529, 5.016], [0.011, 1.064, 2.336], [7.617, 6.161, 6.364], [2.182, 7.888, 4.74], [8.235, 2.013, 5.288], [0.382, 6.742, 3.15], [3.49, 10.317, 10.682], [4.037, 10.742, 2.051], [7.681, 4.221, 0.549], [6.569, 0.125, 10.297], [4.149, 1.411, 8.866], [6.936, 11.016, 4.459], [10.108, 3.699, 6.821], [5.229, 8.689, 10.259], [0.985, 3.597, 3.57], [4.262, 10.435, 4.965], [0.827, 8.744, 9.945], [9.195, 2.699, 2.737], [5.6, 6.454, 7.815], [10.618, 6.728, 7.107], [9.775, 5.544, 1.36], [2.917, 7.858, 0.457], [3.6, 6.641, 9.568], [1.197, 9.306, 2.136], [5.915, 11.099, 7.24], [4.343, 7.965, 2.651], [9.406, 1.141, 0.099], [6.605, 9.467, 1.247], [9.997, 3.931, 9.747], [6.303, 3.509, 7.168], [10.121, 0.735, 7.888]], "Pb": [[11.127, 8.027, 0.443], [4.714, 2.156, 6.525], [8.661, 2.45, 8.251], [4.386, 3.452, 2.75], [10.835, 10.398, 3.405], [2.251, 0.246, 0.872], [8.248, 8.169, 2.065], [5.089, 6.776, 4.415], [1.106, 1.304, 7.13], [6.079, 2.354, 11.091], [10.813, 11.077, 9.882], [2.393, 9.684, 6.231], [2.92, 5.784, 7.562], [9.365, 10.203, 6.587]], "Zr": [[8.869, 5.357, 10.672], [3.258, 5.758, 0.107], [8.096, 4.545, 2.463], [0.665, 3.878, 10.191], [2.264, 7.719, 2.72], [7.932, 11.019, 0.551], [0.424, 5.047, 1.977], [2.855, 8.559, 9.646], [5.992, 6.872, 9.916], [9.815, 2.982, 4.924], [7.13, 1.428, 3.581], [0.076, 7.379, 5.223], [4.664, 9.183, 0.959], [5.056, 10.876, 9.05]]}}, "run_times": ["melt and quench on the learned potential PET-MAD-S 1.6 (with VASP's single points, to correct its pressure), 6 runs (97 to 102 atoms): 3,457 to 6,679 s each on 4 vCPUs (AMD EPYC, Intel Xeon).", "r²SCAN+rVV10 relaxation in VASP, 6 runs (97 to 102 atoms): 372 to 1,242 s each on 16 vCPUs (AMD EPYC, Intel Xeon).", "r²SCAN response to a field in VASP, 4 runs (97 to 102 atoms): 1,659 to 2,988 s each on 16 vCPUs (AMD EPYC, Intel Xeon).", "r²SCAN response to a field in VASP (again, by damped steps, as the Born charges had missed their sum rule), 4 runs (97 to 102 atoms): 2,510 to 5,938 s each on 16 vCPUs (AMD EPYC).", "r²SCAN+rVV10 force constants in VASP, 4 runs (97 to 102 atoms): 618 to 967 s each on 16 vCPUs (AMD EPYC, Intel Xeon).", "r²SCAN+rVV10 elastic constants in VASP, 6 runs (97 to 102 atoms): 798 to 1,396 s each on 16 vCPUs (AMD EPYC, Intel Xeon).", "HSE06 levels in VASP, 4 runs (97 to 102 atoms): 264 to 365 s each on 16 vCPUs (AMD EPYC, Intel Xeon).", "r²SCAN optical spectrum in VASP, 4 runs (97 to 102 atoms): 676 to 948 s each on 16 vCPUs (AMD EPYC, Intel Xeon)."]}